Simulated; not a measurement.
{"formula": "Na2MnZr2Se6", "space_group": "C2/m", "property": "altermagnetism and spin splitting", "method": {"name": "r²SCAN+rVV10", "program": "dft", "known_error": "Its classing of a given order agreed with a second analysis for all 137 antiferromagnets in our tests, so it is as sure as the calculated order and structure."}, "notes": ["These values belong to the calculated collinear order, which may well not be the real one, and another order would have others.", "The remaining notes are on the crystal's structure and ground state.", "Without a U, the gap in r²SCAN+rVV10 of a compound with moments on an open d shell can be several times too narrow.", "r²SCAN+rVV10 can choose the wrong magnetic order, or give one to a crystal that really has none."], "structure": {"cell": {"a": 6.665, "b": 11.604, "c": 7.262, "beta": 107.76}, "sites": [["Na", "4g", 0, 0.1651, 0], ["Mn", "2c", 0, 0, 0.5], ["Zr", "4h", 0, 0.3331, 0.5], ["Se", "4i", 0.2636, 0, 0.2791], ["Se", "8j", 0.2424, 0.168, 0.7218]], "relaxed_in": "r²SCAN+rVV10", "starting_structure": "a calculated one from the Alexandria database"}, "values": {"is_altermagnet": false, "largest_spin_moment_within_a_sphere_μB": 4.4}, "ground_state": {"method": "r²SCAN+rVV10", "program": "dft", "energy_above_hull_meV_per_atom": 10, "magnetic_order": "antiferromagnetic"}, "notes_on_the_results": {"notes": ["In the calculated order, spins are opposed in all of the Mn–Mn pairs at 6.67 Å and in half at 6.69 Å. The real crystal's pattern can be another.", "It isn't an altermagnet, since a translation takes one spin's atoms to the other's, which makes the two spins' bands the same at every k-point. None of the orders that were searched is one."]}}